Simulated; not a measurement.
{"formula": "Ba2MnO4", "space_group": "I4/mmm", "property": "dielectric response", "method": {"name": "r²SCAN+U (U = 1.7 eV on Mn) finite displacements for the vibrations and the Born charges, by forces and Berry phases, and HSE06 perturbation theory for the electronic permittivity, at 0 K, in its magnetic order and averaged over that order's domains", "program": "dft", "known_error": "In our tests of this method on magnetic insulators in which HSE06 gave a value, most of them with a U, the electronic permittivity was typically 5% from the measured one (12 crystals, whose mean errors reached 10%), and the static one typically 7% (15, many measured at room temperature, whose mean errors reached 21%)."}, "notes": ["Perturbation theory here doesn't take r²SCAN with spin, so the electronic permittivity is HSE06's, on the same structure.", "The indices and the reflectance, at normal incidence, hold well below the gap and above the vibrations, and the polarisability is by Clausius and Mossotti's relation. A single permittivity is a mean over directions, and the single index and the reflectance follow from the mean electronic permittivity. The principal indices are listed lowest first, and the birefringence is their spread.", "Tensors have x along a and y in the plane of a and b, and a Born tensor is that of the atom at its site's listed position, with a row for each direction of the field. An element's sites are numbered in the structure's order.", "The listed frequencies are harmonic, at Γ and transverse, with each degenerate set given once. Stability away from Γ wasn't calculated.", "The remaining notes are on the crystal's structure and ground state.", "In our tests on oxides, the gap in r²SCAN with a U missed measured ones by 0.5 eV on average, and was about as often too wide as too narrow.", "r²SCAN+U can choose the wrong magnetic order, or give one to a crystal that really has none."], "caution": "Some of these results are doubtful; see the notes after them.", "structure": {"cell": {"a": 3.93, "c": 13.259}, "sites": [["Ba", "4e", 0, 0, 0.356], ["Mn", "2a", 0, 0, 0], ["O", "4c", 0, 0.5, 0], ["O", "4e", 0, 0, 0.1451]], "relaxed_in": "r²SCAN+U (U = 1.7 eV on Mn)", "starting_structure": "a calculated one from the Materials Project"}, "values": {"static_permittivity": null, "electronic_permittivity": 5.44, "ionic_permittivity": null, "refractive_index": 2.33, "principal_refractive_indices": [2.202, 2.396, 2.396], "birefringence": 0.193, "reflectance_below_the_gap": 0.16, "electronic_polarisability_Å3_per_formula_unit": 14.6, "static_permittivity_tensor": null, "electronic_permittivity_tensor": [[5.74, 0, 0], [0, 5.74, 0], [0, 0, 4.85]], "born_charges_e": [{"site": "Ba", "mean": 2.75, "tensor": [[2.73, 0, 0], [0, 2.73, 0], [0, 0, 2.8]]}, {"site": "Mn", "mean": 5.94, "tensor": [[7.11, 0, 0], [0, 7.11, 0], [0, 0, 3.61]]}, {"site": "O1", "mean": -3.19, "tensor": [[-1.98, 0, 0], [0, -6.39, 0], [0, 0, -1.21]]}, {"site": "O2", "mean": -2.53, "tensor": [[-2.1, 0, 0], [0, -2.1, 0], [0, 0, -3.39]]}], "infrared_active_frequencies_cm-1": [54, 179, 186, 302, 412, 418, 433], "permittivity_that_each_adds": null, "other_optical_frequencies_cm-1": [104, 158, 298, 310, 488], "highest_polar_longitudinal_frequency_cm-1": 615}, "ground_state": {"method": "r²SCAN+U", "program": "dft", "energy_above_hull_meV_per_atom": 27, "magnetic_order": "antiferromagnetic"}, "notes_on_the_results": {"notes": ["The static permittivity is too unsure to count as a result. It rests on a polar vibration so soft, at 54 cm⁻¹, that a small error in the forces would change it by more than a fifth. As calculated, the static permittivity would be 601 in the plane of a and b and 14.9 along c, with a mean of 406. The polar vibrations' mean frequency, weighted by what each adds and taken over inverse squares, is only roughly 54 cm⁻¹.", "The lowest optical vibration's kinetic energy is 56% Mn and 43% O, and the highest one's 99% O.", "Where the gap without exact exchange is narrow or closed, as it is here, HSE06's electronic permittivity can be far off.", "Whether it has a gap depends on its magnetic state, since it is a metal in at least one other that was tried.", "The structure's symmetry forbids piezoelectricity.", "For comparison, the crystal was relaxed again and calculated wholly in PBEsol, with a U of 3.9 eV on Mn. Its volume there is 2.2% smaller. Its gap on the k-mesh is then 0.45 eV. That gives a mean electronic permittivity of 7.67 and a static one of 54.0, with the lowest vibration at 103 cm⁻¹. That relaxation, and any run in PBEsol with phonons or Berry phases, count in this record's times, but not in its values.", "The remaining notes are on the crystal's structure and ground state.", "Learned potentials relaxed some other structures of this formula and put them higher, and DFT didn't calculate them, so one may still be lower."]}, "run_times": {"this_property": ["r²SCAN+U finite-difference Γ-point phonons with their ground state, 2 runs (14 atoms, spin-polarised): 1.8 min (120 k-points) and 4.7 min (480 k-points) on 16 vCPUs (AMD EPYC).", "r²SCAN+U single point with Berry-phase polarisation, 7 runs (14 atoms, 7×7×7 k-mesh, spin-polarised): 31 s to 3.1 min each on 4 vCPUs (Intel Xeon), summing to 8.2 min.", "r²SCAN+U single point with Berry-phase polarisation (14 atoms, 7×7×7 k-mesh, spin-polarised): 5 s on one H100 GPU.", "r²SCAN+U single point with Berry-phase polarisation, 3 runs (14 atoms, 7×7×7 k-mesh, spin-polarised): 15 to 30 s each on 16 vCPUs (AMD EPYC), summing to 71 s.", "HSE06 single point (14 atoms, 36 k-points, spin-polarised): 14 s on 16 vCPUs (Intel Xeon 6975P-C).", "HSE06 DFPT permittivity and Born charges with their ground state (14 atoms, 36 k-points, further k-points of its own for the field's response, spin-polarised): 10 min on 32 vCPUs (AMD EPYC).", "PBEsol+U single point, 14 runs (14 atoms, spin-polarised): from 4 s to 15 s (both of those: 36 k-points, light settings) on 4 vCPUs, summing to 2.1 min.", "PBEsol+U search for the lowest filling of the orbitals, 2 runs (14 atoms, 3×3×3 k-mesh, spin-polarised, light settings): 3 to 4 s each on 4 vCPUs.", "PBEsol+U relaxation (14 atoms, 120 k-points, spin-polarised, 6 steps): 16 s on 4 vCPUs (AMD EPYC 9R45).", "PBEsol+U single point with band energies, 3 runs (14 atoms, 200 k-points, spin-polarised): from 12 s (bands at 27 k-points) to 33 s (bands at 129 k-points) on 4 vCPUs, summing to 58 s.", "PBEsol+U DFPT Γ-point phonons, permittivity and Born charges with their ground state (14 atoms, 200 k-points, 800-point k-mesh for the field's response in a reduced basis, 1,120-point k-mesh for the sum of the electric susceptibility, spin-polarised): 17 min on 16 vCPUs (Intel Xeon 6975P-C).", "Together these used 13 vCPU-hours and 5 s of an H100."]}}